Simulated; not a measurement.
{"formula": "SrFeRuO6", "space_group": "P312", "property": "phonon spectrum", "method": {"name": "harmonic phonons by finite displacements in r²SCAN+U", "program": "The DFT code for the forces and phonopy 4.13 for the dynamical matrices, with our own scripts for the force constants, their interpolation and the sums", "known_error": "In our tests of r²SCAN on magnetic insulators, mostly with a U, the highest optical frequency at Γ, without any longitudinal shift, was typically 1% from the measured one and at worst 35% (17 crystals), and the entropy, which lacks the spins' part, up to 22% too low (4). Those tests had phonopy's usual interpolation, and not this one, which hasn't been tested against measurement. It's least sure for the softest sound waves, which it can make too stiff or too soft, and so for the displacements, above all in layers, chains or molecules."}, "notes": ["The force constants are from frozen waves at 4 distinct wavevectors, on a superlattice that is at least 10 Å across.", "The LO–TO splitting is from Born charges and ε∞ found by perturbation theory with PBEsol+U, on the crystal as relaxed in PBEsol+U, with a U of 3.5 eV on Fe and 3.5 eV on Ru, so the longitudinal modes and the highest frequency are less sure than the rest.", "The sums over the modes are given whether or not the crystal survives to each temperature, and leave out anharmonicity, thermal expansion and the spins' part.", "An instability between the calculated wavevectors could be missed, as could a weak one to a uniform strain.", "The Debye temperature is that of a Debye spectrum with the same mean frequency, and can lie far from the usual one, which rests on the sound waves.", "The remaining notes are on the crystal's structure and ground state.", "r²SCAN+U can choose the wrong magnetic order, or give one to a crystal that really has none."], "caution": "The crystal's structure or ground state is in some doubt; see the notes after the results.", "structure": {"cell": {"a": 5.055, "c": 5.324}, "sites": [["Sr", "1a", 0, 0, 0], ["Fe", "1d", "1/3", "2/3", 0.5], ["Ru", "1f", "2/3", "1/3", 0.5], ["O", "6l", 0.3749, -0.0121, 0.6965]], "relaxed_in": "r²SCAN+U (U = 2.5 eV on Fe)", "starting_structure": "a calculated one from the Alexandria database"}, "values": {"has_imaginary_modes": false, "highest_frequency_cm-1": 676, "optical_frequencies_at_gamma_cm-1": [125, 125, 135, 185, 221, 221, 265, 313, 313, 316, 366, 366, 459, 459, 487, 487, 501, 554, 554, 581, 612, 620, 620, 676], "frequencies_at_zone_boundary_cm-1": {"L": [48, 84, 110, 129, 132, 157, 218, 222, 224, 268, 280, 283, 297, 362, 362, 449, 485, 489, 540, 546, 564, 582, 586, 600, 635, 636, 664], "M": [64, 80, 110, 127, 137, 140, 222, 224, 228, 274, 280, 287, 295, 356, 357, 449, 480, 493, 531, 546, 554, 564, 596, 622, 624, 659, 671], "A": [69, 69, 106, 107, 107, 183, 187, 208, 208, 265, 306, 319, 319, 366, 366, 462, 462, 495, 495, 506, 557, 557, 608, 608, 610, 652, 673]}, "dispersion_cm-1": {"(ζ, 0, 0)": {"ζ = 0": [0, 0, 0, 125, 133, 135, 185, 221, 222, 265, 313, 316, 329, 366, 367, 459, 485, 487, 501, 554, 554, 581, 612, 618, 620, 639, 676], "ζ = 1/4*": [42, 69, 108, 111, 136, 148, 177, 222, 226, 272, 293, 305, 325, 353, 361, 456, 485, 491, 513, 549, 551, 575, 603, 620, 622, 651, 673], "ζ = 1/2": [64, 80, 110, 127, 137, 140, 222, 224, 228, 274, 280, 287, 295, 356, 357, 449, 480, 493, 531, 546, 554, 564, 596, 622, 624, 659, 671]}, "(ζ, ζ, 0)": {"ζ = 0": [0, 0, 0, 125, 133, 135, 185, 221, 222, 265, 313, 316, 329, 366, 367, 459, 485, 487, 501, 554, 554, 581, 612, 618, 620, 639, 676], "ζ = 1/3*": [87, 88, 122, 124, 138, 151, 203, 219, 226, 268, 277, 304, 314, 335, 363, 459, 480, 500, 525, 532, 561, 564, 598, 605, 648, 655, 658], "ζ = 1/2": [64, 80, 110, 127, 137, 140, 222, 224, 228, 274, 280, 287, 295, 356, 357, 449, 480, 493, 531, 546, 554, 564, 596, 622, 624, 659, 671]}, "(0, 0, ζ)": {"ζ = 0": [0, 0, 0, 125, 125, 174, 187, 221, 221, 275, 313, 313, 316, 366, 366, 459, 459, 487, 487, 505, 554, 554, 612, 620, 620, 647, 676], "ζ = 1/4*": [44, 45, 72, 119, 119, 180, 187, 213, 216, 270, 311, 315, 318, 366, 367, 460, 462, 489, 493, 505, 554, 556, 611, 614, 614, 650, 675], "ζ = 1/2": [69, 69, 106, 107, 107, 183, 187, 208, 208, 265, 306, 319, 319, 366, 366, 462, 462, 495, 495, 506, 557, 557, 608, 608, 610, 652, 673]}}, "density_of_states": {"bin_width_cm-1": 40, "percent_of_modes": [0, 4, 8, 8, 4, 8, 5, 9, 5, 4, 0, 4, 9, 9, 7, 9, 7]}, "mean_frequency_cm-1": 369, "mean_frequency_by_element_cm-1": {"Sr": 123, "Fe": 329, "Ru": 250, "O": 436}, "debye_temperature_of_the_mean_frequency_K": 708, "widest_gap_cm-1": 80, "branch_groups": [{"branches": 9, "range_cm-1": [0, 242], "kinetic_energy_percent": {"O": 36, "Sr": 32, "Ru": 21, "Fe": 10}}, {"branches": 6, "range_cm-1": [257, 369], "kinetic_energy_percent": {"O": 66, "Fe": 22, "Ru": 10}}, {"branches": 12, "range_cm-1": [449, 676], "kinetic_energy_percent": {"O": 90}}], "zero_point_energy_meV_per_atom": 68.6, "vibrational_free_energy_meV_per_atom": {"50 K": 68, "100 K": 67, "200 K": 58, "298 K": 42, "600 K": -42, "1000 K": -210}, "vibrational_entropy_J_per_K_mol_atoms": {"50 K": 1.4, "100 K": 4.8, "200 K": 12.3, "298 K": 19.0, "600 K": 33.8, "1000 K": 45.9}, "isochoric_heat_capacity_J_per_K_mol_atoms": {"50 K": 2.9, "100 K": 7.4, "200 K": 14.5, "298 K": 18.7, "600 K": 23.0, "1000 K": 24.2}, "isochoric_specific_heat_at_298_K_J_per_g_K": 0.495, "mean_on_site_force_constant_N_per_m": {"Sr": 91, "Fe": 446, "Ru": 541, "O": 207}, "rms_displacement_along_one_axis_at_298_K_Å": {"Sr": 0.09, "Fe": 0.07, "Ru": 0.069, "O": 0.091}, "rms_displacement_along_one_axis_at_0_K_Å": {"Sr": 0.042, "Fe": 0.037, "Ru": 0.033, "O": 0.057}, "rms_displacement_by_axis_at_298_K_Å": {"Sr": {"c": 0.077, "perpendicular to c": 0.096}, "Fe": {"c": 0.079, "perpendicular to c": 0.066}, "Ru": {"c": 0.078, "perpendicular to c": 0.064}, "O": {"c": 0.097, "perpendicular to c": 0.088}}}, "ground_state": {"method": "r²SCAN+U", "program": "dft", "energy_above_hull_meV_per_atom": 74, "magnetic_order": "antiferromagnetic"}, "notes_on_the_results": {"notes": ["For the interpolation, each force constant, apart from the dipoles' part, which is summed by Ewald's method, is shared among its pair's periodic images, with weights that fall as the seventh power of their distance, and the shares are then adjusted to meet Born and Huang's conditions of rotational invariance and zero stress. That leaves the modes at the superlattice's own wavevectors as they were calculated.", "The optical frequencies at Γ are without the shift of the longitudinal modes, which takes none above the highest.", "The zone's boundary is listed only where a wave doubles the cell. The softest mode there has 40% of its kinetic energy on Sr, 27% on O, 22% on Ru and 11% on Fe, and moves the atoms mostly perpendicular to c.", "The forces are those of its calculated antiferromagnetic order at 0 K.", "The dispersion's lines are in the reciprocal axes of the conventional cell, and run from Γ up to the wave that doubles the primitive cell. A point with * is interpolated, which is least sure for the lowest branches, and can make a real mode imaginary, or an imaginary one real. At ζ = 0 the longitudinal modes have their shift for that direction.", "The remaining notes are on the crystal's structure and ground state.", "The crystal has moments on Ru, which has no U, and in our tests on such compounds the gap in r²SCAN+U was typically a third of HSE06's.", "The ground state leaves out spin–orbit coupling, which is strong on Ru, and can change or remove the moments, and with them the order and any gap."]}, "run_times": {"this_property": ["r²SCAN+U single point, 47 runs (spin-polarised): from 24 s (18 atoms, 256 k-points) to 90 s (36 atoms, 128 k-points) on 16 vCPUs (AMD EPYC), summing to 49 min.", "PBEsol+U single point, 2 runs (18 atoms, spin-polarised): 13 s (48 k-points) and 41 s (256 k-points) on 4 vCPUs (AMD EPYC).", "PBEsol+U relaxation (18 atoms, 108 k-points, spin-polarised, 5 steps): 10 s on 16 vCPUs (AMD EPYC).", "PBEsol+U single point with band energies, 3 runs (18 atoms, 256 k-points, spin-polarised): from 16 s (bands at 14 k-points) to 34 s (bands at 87 k-points) on 16 vCPUs (AMD EPYC), summing to 77 s.", "PBEsol+U DFPT permittivity and Born charges with their ground state (18 atoms, 256 k-points, further k-points of its own for the field's response, spin-polarised): 75 s on 16 vCPUs (AMD EPYC).", "phonopy, phonon spectrum and thermal properties from given force constants (9 atoms): 3 s on 4 vCPUs (AMD EPYC).", "phonopy, phonon spectrum and thermal properties from given force constants (9 atoms): 34 s on 1 vCPU (Intel Xeon).", "phonopy, phonon density of states from given force constants (9 atoms): 14 s on 1 vCPU (Intel Xeon).", "phonopy, phonon dispersion from given force constants (9 atoms): 1 s on 1 vCPU (Intel Xeon).", "Together these used 14 vCPU-hours."]}}